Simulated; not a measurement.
{"material": "amorphous As₃₅Sb₁₄Se₅₁", "family": "chalcogenide glasses", "design": {"Ge": 0, "As": 35, "Sb": 14, "Si": 0, "Ga": 0, "chalcogens": {"Se": 100}}, "nominal_atomic_percent": {"As": 35, "Sb": 14, "Se": 51.0}, "method": "One small cell of this glass, which a learned potential quenched from the melt. r²SCAN-D3 in the DFT code relaxed the atoms without spin, in a cell whose volume the potential had set, and HSE06 was run on the result. A gap lies between a cell's highest filled and lowest empty levels at Γ. The gap without tail states leaves about four orbitals per hundred atoms out of each band. The formation energy is from the elements' crystals, with no correction. The quench is many orders of magnitude faster than any real melt's, and the glass has no hydrogen or pores, so a deposited film may be denser or lighter. This composition may crystallise or unmix when it is really melted. In tests r²SCAN-D3 lowered the potential's resting cells by 20 to 75 meV/atom, so the potential's structures are approximate. No glass with Sb and without Ge was compared with measurements. In such selenides this potential has given Sb four Se at 2.72 Å, where measured Ge–Ga–Sb–Se glasses have three at 2.58 Å, so this network may be its artefact.", "check_against_measurements": "None of these values has been checked against measurements.", "atoms_in_the_cell": {"As": 27, "Sb": 11, "Se": 40}, "shows_crystalline_order": false, "formation_energy_ev_per_atom": -0.035, "r2scan_gap_ev": 0.877, "r2scan_gap_without_tail_states_ev": 1.501, "hse06_gap_ev": 1.182, "hse06_gap_without_tail_states_ev": 1.926, "relaxation": {"converged": true, "steps": 33, "energy_change_ev": -2.459, "largest_force_left_ev_per_angstrom": 0.044}, "structure_from_the_learned_potential": {"cubic_cell_side_angstrom": 13.325, "positions_angstrom": {"As": [[6.918, 13.292, 6.926], [9.254, 8.977, 4.259], [7.061, 5.707, 13.191], [13.176, 12.786, 10.03], [3.137, 1.468, 10.794], [2.027, 8.637, 10.824], [7.96, 4.742, 9.957], [3.278, 9.073, 2.882], [9.978, 4.417, 3.126], [12.888, 8.479, 0.279], [2.999, 1.297, 4.446], [5.528, 8.847, 4.012], [9.309, 4.643, 13.14], [3.951, 7.046, 11.243], [8.538, 9.207, 9.507], [8.503, 3.106, 1.59], [3.651, 2.582, 2.395], [8.696, 11.37, 6.924], [10.675, 6.709, 10.114], [10.646, 3.394, 7.273], [1.204, 2.854, 8.026], [2.275, 12.87, 9.471], [2.789, 4.086, 6.518], [11.765, 11.514, 1.22], [1.608, 0.517, 7.281], [10.667, 11.724, 5.357], [6.286, 10.205, 10.216]], "Sb": [[3.995, 7.489, 6.91], [7.531, 5.204, 6.555], [12.141, 1.627, 4.479], [1.559, 1.673, 0.896], [10.785, 1.123, 12.502], [4.702, 12.502, 4.33], [6.355, 11.099, 1.509], [1.566, 5.402, 0.807], [6.761, 0.834, 12.11], [0.742, 6.634, 9.547], [0.96, 9.6, 6.704]], "Se": [[10.089, 5.624, 6.605], [6.938, 0.558, 4.6], [9.144, 11.266, 3.53], [7.107, 11.481, 12.157], [2.282, 10.568, 4.525], [8.896, 1.423, 10.75], [7.068, 6.616, 8.712], [3.119, 0.141, 12.808], [6.552, 4.466, 1.889], [0.619, 10.631, 0.618], [10.877, 9.281, 1.347], [3.712, 6.788, 0.307], [12.5, 5.856, 11.476], [5.317, 0.863, 9.945], [1.082, 0.021, 2.772], [11.392, 9.444, 5.421], [12.151, 8.177, 8.824], [12.918, 3.555, 6.249], [7.871, 9.161, 6.291], [7.528, 3.175, 8.169], [9.743, 2.08, 5.472], [11.996, 3.277, 2.468], [4.96, 11.92, 6.866], [5.109, 6.57, 4.649], [6.111, 4.26, 11.485], [12.745, 1.681, 10.822], [12.68, 13.059, 7.636], [4.506, 2.499, 6.052], [10.15, 6.173, 1.449], [2.484, 4.524, 3.104], [0.383, 7.249, 2.182], [9.73, 11.268, 9.093], [6.818, 8.585, 1.997], [5.675, 8.598, 11.842], [10.883, 11.865, 12.32], [2.872, 9.679, 8.834], [1.548, 7.164, 6.059], [3.906, 5.255, 8.287], [9.58, 8.37, 11.505], [3.788, 10.786, 1.269]]}}, "structure_relaxed_by_dft": {"cubic_cell_side_angstrom": 13.325, "positions_angstrom": {"As": [[7.611, 0.267, 7.015], [9.063, 8.925, 4.046], [8.058, 5.672, 0.094], [12.853, 12.533, 10.06], [2.191, 1.634, 11.307], [2.302, 8.347, 11.159], [8.102, 4.611, 9.871], [2.638, 9.709, 3.623], [11.004, 4.791, 2.88], [12.931, 8.033, 13.176], [2.985, 1.283, 4.443], [5.09, 9.414, 4.209], [9.91, 4.033, 12.974], [4.442, 7.019, 11.188], [8.632, 8.66, 8.964], [9.478, 3.016, 1.922], [3.399, 2.243, 2.152], [9.15, 11.488, 6.625], [10.899, 6.583, 9.443], [10.439, 2.812, 7.174], [1.078, 3.038, 8.432], [1.996, 13.019, 9.835], [2.389, 4.243, 6.607], [11.466, 10.965, 0.708], [1.619, 0.746, 7.612], [10.986, 11.44, 4.865], [6.555, 9.76, 9.578]], "Sb": [[4.132, 7.681, 6.887], [7.101, 4.77, 6.484], [13.013, 1.62, 4.736], [0.885, 1.909, 1.145], [10.038, 0.579, 12.433], [4.973, 12.746, 4.827], [5.44, 11.924, 1.627], [2.222, 5.395, 0.676], [6.145, 1.208, 12.444], [0.999, 6.582, 9.54], [0.915, 9.675, 7.205]], "Se": [[9.704, 4.903, 6.207], [7.097, 1.128, 4.855], [9.23, 11.174, 3.192], [5.736, 11.954, 12.385], [2.509, 11.235, 5.553], [8.129, 1.04, 10.724], [7.075, 6.467, 8.578], [2.151, 0.045, 13.077], [7.497, 4.402, 2.12], [0.233, 10.35, 12.944], [10.902, 8.645, 1.013], [4.403, 6.692, 0.253], [12.406, 5.206, 10.736], [4.507, 1.976, 10.579], [13.028, 0.119, 2.61], [11.338, 9.078, 4.971], [12.516, 8.45, 9.282], [12.638, 3.852, 6.989], [7.818, 9.539, 6.042], [6.994, 3.023, 8.395], [10.4, 1.526, 5.089], [13.205, 3.865, 3.402], [5.508, 12.501, 7.366], [5.212, 7.012, 4.541], [6.612, 4.61, 11.767], [12.047, 1.326, 10.891], [12.77, 12.992, 7.665], [4.158, 2.77, 5.875], [11.734, 5.259, 0.602], [3.306, 4.545, 2.873], [0.873, 7.284, 1.833], [10.021, 11.153, 8.723], [6.28, 9.492, 2.123], [6.061, 8.749, 11.658], [9.941, 11.354, 12.162], [2.835, 9.571, 9.111], [1.659, 7.506, 5.992], [3.989, 5.338, 8.034], [9.443, 7.637, 11.053], [2.926, 11.231, 1.828]]}}, "run_times": ["a learned potential's quench at 0.5 K/ps in LAMMPS, 4 melts to a run, 4 runs (400 atoms): 4,389 to 7,988 s each on 4 vCPUs (AMD EPYC, Intel Xeon).", "a learned potential's quench of 6 small cells in LAMMPS (78 atoms): 213 s on 4 vCPUs (AMD EPYC).", "r²SCAN-D3 relaxation, 6 runs (77 to 81 atoms): 113 to 567 s each on 16 vCPUs (AMD EPYC, Intel Xeon).", "r²SCAN-D3 single point, 6 runs (77 to 81 atoms): 9 to 23 s each on 16 vCPUs (AMD EPYC, Intel Xeon).", "HSE06 single point, 6 runs (77 to 81 atoms): 29 to 71 s each on 16 vCPUs (AMD EPYC, Intel Xeon)."]}